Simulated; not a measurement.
{"formula": "YInTeO6", "space_group": "P312", "property": "orbital make-up of the electronic states", "method": {"name": "r²SCAN, with Löwdin's projections of the states", "program": "our DFT code", "known_error": "In our tests on 61 crystals, our DFT code and VASP agreed within 0.05 eV on a centre and 1 point on a share nine times in ten, but another choice of orbitals often changes a share by 10 to 60% of itself, and typically moves a centre by 0.1 eV, or by 0.3 for an early metal's d and 0.7 for a metal's p."}, "notes": ["Our DFT code projects the states on free atoms' orbitals, made orthogonal by Löwdin's method, and our own script averages over energy, so counts and shares are approximate.", "A shell's centre is the mean energy of the middle 80% of its filled states, over all its element's atoms, and its marks are the means around their 10% and 90% points. Its count includes its share of the bonds, so a formally empty shell has one too.", "What a shell has below the lowest energy that is counted, as in the 2s bands of N, O and F, is left out, so its count can be short.", "Energies are from the valence-band top, and states are counted down to −12 eV, or −17 for In 5s and Te 5s. A shell may have gaps between its marks, so its centre is a mean and needn't be a level. Weight in a distant band can pull a mark far out, and the centre too.", "The shares of the highest filled and the lowest empty state are means over any states that are degenerate with them. Those within 0.3 eV can differ, since a flatter band nearby can outweigh that state.", "The d shell of Y is wide enough to take in part of the neighbours' states, so its weight in the filled states can be too high.", "These states are calculated without spin–orbit coupling, which would split In 5p and Te 5p.", "The remaining notes are on the crystal's structure and ground state.", "The gap in r²SCAN is typically 20 to 30% too narrow, by our tests."], "caution": "Some of these results are doubtful; see the notes after them.", "structure": {"cell": {"a": 5.337, "c": 4.815}, "sites": [["Y", "1a", 0, 0, 0], ["In", "1d", "1/3", "2/3", 0.5], ["Te", "1f", "2/3", "1/3", 0.5], ["O", "6l", 0.3691, 0.0316, 0.7257]], "relaxed_in": "r²SCAN", "starting_structure": "a calculated one from the Alexandria database"}, "values": {"filled_shells": {"Y 4d": {"electrons_per_atom": 1.0, "centre_eV": -2.63, "lower_mark_eV": -5.2, "upper_mark_eV": -0.7}, "In 5s": {"electrons_per_atom": 0.5, "centre_eV": -4.66, "lower_mark_eV": -6.3, "upper_mark_eV": -3.9}, "In 5p": {"electrons_per_atom": 0.7, "centre_eV": -2.98, "lower_mark_eV": -5.0, "upper_mark_eV": -1.4}, "Te 5s": {"electrons_per_atom": 0.7, "centre_eV": -8.88, "lower_mark_eV": -9.1, "upper_mark_eV": -8.7}, "Te 5p": {"electrons_per_atom": 1.2, "centre_eV": -4.88, "lower_mark_eV": -5.2, "upper_mark_eV": -4.0}, "O 2p": {"electrons_per_atom": 5.0, "centre_eV": -2.01, "lower_mark_eV": -4.9, "upper_mark_eV": -0.2}}, "shares_within_0.3_eV_of_the_valence_band_top_percent": {"O 2p": 96, "Y 4d": 1, "the rest": 2}, "shares_within_0.3_eV_of_the_conduction_band_bottom_percent": {"O 2p": 28, "Te 5s": 19, "In 5s": 12, "Y 4d": 1, "In 5p": 1, "the rest": 40}, "shares_of_the_highest_filled_state_percent": {"O 2p": 97, "Y 4d": 1, "the rest": 2}, "shares_of_the_lowest_empty_state_percent": {"O 2p": 24, "Te 5s": 18, "In 5s": 12, "Y 4d": 1, "the rest": 44}}, "ground_state": {"method": "r²SCAN", "program": "our DFT code", "energy_above_hull_meV_per_atom": 41, "magnetic_order": "none"}, "notes_on_the_results": {"notes": ["The rest of the states lies in shells that aren't named, such as most elements' outer s, or in no orbital, as between the atoms. At the conduction-band bottom it is so large that the named shells are a poor description. Most metals' empty p shells aren't projected on, so their neighbours' counts and shares take in part of that weight."]}, "run_times": {"this_property": ["Our DFT code, r²SCAN single point with density of states (9 atoms, 180 k-points, 12×12×12 k-mesh for the density of states): 15 s on 16 vCPUs (AMD EPYC)."]}}